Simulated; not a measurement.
{"formula": "Rb2ScSe3", "space_group": "Cmcm", "property": "plasma frequency and Fermi velocity", "method": {"name": "r²SCAN+rVV10", "program": "The DFT code and BoltzTraP2 26.3.1", "known_error": "In our tests on 28 metals, its plasma frequencies missed the measured ones by 13% in the median and were mostly too high, most of all in the magnets Fe and FeSn, at 1.7 and 2.6 times the measured."}, "notes": ["BoltzTraP2 interpolated the bands from 256 irreducible k-points. The sums over the Fermi surface are at 300 K, without spin–orbit coupling. The plasma frequency is Drude's, unscreened. All electrons are taken to have one mean free path λ, which isn't calculated. Correlations that make electrons heavier are left out."], "caution": "Some of these results are doubtful; see the notes after them.", "structure": {"cell": {"a": 13.11, "b": 9.753, "c": 6.078}, "sites": [["Rb", "8g", 0.1455, 0.1595, 0.25], ["Sc", "4c", 0, 0.6031, 0.25], ["Se", "4c", 0, 0.8558, 0.25], ["Se", "8e", 0.352, 0, 0]], "relaxed_in": "r²SCAN+rVV10", "starting_structure": "a calculated one from the Alexandria database"}, "values": {"plasma_frequency_eV": 3.01, "rms_fermi_velocity_1e5_m_per_s": 11.4, "resistivity_times_mean_free_path_1e-16_ohm_m2": 61.9, "lowest_plasma_frequency_eV": 0.02, "highest_plasma_frequency_eV": 5.21, "resistivity_times_mean_free_path_along_best_axis_1e-16_ohm_m2": 20.6, "resistivity_times_mean_free_path_along_worst_axis_1e-16_ohm_m2": null}, "ground_state": {"method": "r²SCAN+rVV10", "program": "dft", "energy_above_hull_meV_per_atom": 76, "magnetic_order": "none"}, "notes_on_the_results": {"notes": ["The plasma frequency is 5.21 eV along c, 0.09 along b and 0.02 along a, with a root mean square of 3.01. On their own k-mesh, these sums have 0.086 states per eV and atom at the Fermi level.", "The resistivity times λ is 20.6 × 10⁻¹⁶ Ω m² along c, 76000 along b and over 100000 along a, with a harmonic mean of 61.9. A product of over 999 isn't given as a value, since it is only rough, and the k-mesh's noise can make it far too low.", "A plasma frequency under 0.2 eV may be mostly the k-mesh's noise.", "Its free electrons move almost only along one direction. Such a metal often opens a gap by a Peierls distortion, which needs a larger cell or less symmetry than the relaxation allows."]}, "run_times": {"this_property": ["r²SCAN+rVV10 single point with band energies, 5 runs (12 atoms, 120 k-points): from 21 s (bands at 42 k-points) to 41 s (bands at 320 k-points) on 16 vCPUs (Intel Xeon), summing to 2.5 min.", "BoltzTraP2, band interpolation and Boltzmann transport, 3 runs (12 atoms, 2 bands): from 3 s (42 irreducible k-points) to 4 s (256 irreducible k-points) on 4 vCPUs (AMD EPYC), summing to 10 s.", "Together these used 41 vCPU-minutes."]}}